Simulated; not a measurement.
{"formula": "Fe2O3", "space_group": "Pbcn", "property": "magnetic ordering temperature, exchange couplings and magnons", "method": {"name": "r²SCAN linear response, with a classical Monte Carlo", "program": "The DFT code and UppASD 6.0.2"}, "notes": ["The spins are turned slightly, with all the electrons free to relax, and the energy is mapped on E = −Σ J e·e over pairs of unit vectors, so a positive J favours parallel spins.", "The magnons are from linear spin-wave theory without anisotropy.", "The response leaves out the U with which the crystal was relaxed.", "The Curie–Weiss temperature is much rougher than an ordering temperature, and can have the wrong sign where couplings compete.", "A coupling's neighbours are the number of such pairs that an atom of its first site has, on average.", "With the same couplings, quantum spins S would have mean-field and Curie–Weiss temperatures (S + 1)/S times as large as these classical ones.", "The remaining notes are on the crystal's structure and ground state.", "A real form can lie above another if it is made at high pressure or temperature. DFT can also misrank two forms, as r²SCAN puts rutile above anatase, and hcp Co above bcc.", "In our tests on oxides, the gap in r²SCAN with a U missed measured ones by 0.5 eV on average, and was about as often too wide as too narrow.", "r²SCAN+U can choose the wrong magnetic order, or give one to a crystal that really has none."], "structure": {"cell": {"a": 7.423, "b": 5.07, "c": 5.242}, "sites": [["Fe", "8d", 0.113, 0.2479, 0.0274], ["O", "4c", 0, 0.9527, 0.25], ["O", "8d", 0.1538, 0.393, 0.4001]], "relaxed_in": "r²SCAN+U (U = 2.5 eV on Fe)", "starting_structure": "a calculated one from the Materials Project"}, "values": {"neel_temperature_K": 701, "mean_field_temperature_K": 908, "curie_weiss_temperature_K": -1260, "model_keeps_the_order": true, "magnon_bandwidth_meV": 119, "fastest_magnon_speed_km_per_s": 40, "slowest_magnon_speed_km_per_s": 30, "mean_spins_with_what_they_induce_μB": {"Fe": 4.66}, "chief_couplings": [{"pair": "Fe–Fe", "distance_Å": 2.87, "neighbours": 1, "spins": "opposed", "J_meV": -0.1}, {"pair": "Fe–Fe", "distance_Å": 3.04, "neighbours": 1, "spins": "parallel", "J_meV": -3.6}, {"pair": "Fe–Fe", "distance_Å": 3.07, "neighbours": 1, "spins": "parallel", "J_meV": -2.6}, {"pair": "Fe–Fe", "distance_Å": 3.25, "neighbours": 2, "spins": "opposed", "J_meV": -34.8}, {"pair": "Fe–Fe", "distance_Å": 3.32, "neighbours": 2, "spins": "parallel", "J_meV": -20.9}, {"pair": "Fe–Fe", "distance_Å": 3.36, "neighbours": 1, "spins": "opposed", "J_meV": -40.2}, {"pair": "Fe–Fe", "distance_Å": 3.63, "neighbours": 2, "spins": "opposed", "J_meV": -31.4}, {"pair": "Fe–Fe", "distance_Å": 3.66, "neighbours": 2, "spins": "opposed", "J_meV": -28.5}, {"pair": "Fe–Fe", "distance_Å": 3.72, "neighbours": 2, "spins": "opposed", "J_meV": -21.5}]}, "measured": ["Measured on Fe2O3 (α, R-3c): Curie-Weiss temperature -2940 K (from susceptibility well above the Néel temperature).", "Measured on Fe2O3 (hematite, R-3c): Curie-Weiss temperature -2000 K.", "Measured on Fe2O3 (hematite, R-3c): Curie-Weiss temperature -2940 K.", "Measured on Fe2O3 (hematite, R-3c): Néel temperature 948 K (natural).", "Measured on Fe2O3 (α, R-3c): Néel temperature 680 °C (approximate).", "Measured on Fe2O3 (α, rhombohedral, R-3c): Néel temperature 953 K (canted sublattices)."], "ground_state": {"method": "r²SCAN+U", "program": "dft", "energy_above_hull_meV_per_atom": 58, "magnetic_order": "antiferromagnetic"}, "notes_on_the_results": {"notes": ["In this calculation it is an insulator.", "All of one atom's couplings add up to: Fe +235 meV. In such a sum each counts as positive where it favours this order. The model fades them out between 7 and 14 Å, and each sum is of the faded ones, though the chief couplings are given whole. In the model, parallel spins lie 281 meV per spin above this order, with the structure held.", "In the model this order is stable against every small turn, so no spiral, canting or other order lies lower.", "The response is on a k-mesh of 96 points, with a smearing of 0.05 eV.", "For Cr, Mn, Fe and Ni, r²SCAN's couplings are usually too strong (judging by Alaei et al., arXiv:2504.15764). Classical spins order too low, which partly hides that in the temperature.", "The remaining notes are on the crystal's structure and ground state.", "The crystal lies 58 meV per atom above another structure of this formula, a measured one (COD 2101167) in space group R-3c."]}, "run_times": {"this_property": ["r²SCAN single point (20 atoms, 90 k-points, spin-polarised, light settings): 10 s on 16 vCPUs (AMD EPYC).", "r²SCAN single point with exchange couplings (20 atoms, 96 k-points, spin-polarised): 4.6 min on 16 vCPUs (Intel Xeon).", "UppASD, classical Heisenberg Monte Carlo temperature scan with the model's ground state and spin waves (8 spins and 1,912 couplings per cell, supercells of some thousands of spins): 3.1 min on 2 vCPUs (AMD EPYC).", "Together these used 83 vCPU-minutes."]}}